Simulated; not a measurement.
{"formula": "LaCr2AmO6", "space_group": "Pmc2_1", "property": "magnetic ordering temperature, exchange couplings and magnons", "method": {"name": "r²SCAN linear response, with a classical Monte Carlo", "program": "The DFT code and UppASD 6.0.2", "known_error": "On insulators it came within a fifth of the measured ordering temperature for 10 of 16 in our first test, but within a quarter for only 3 of 11 in a second, where it gave 0.5 to 5 times the measured one."}, "notes": ["These values belong to the calculated collinear order, which may well not be the real one, and another order would have others.", "The spins are turned slightly, with all the electrons free to relax, and the energy is mapped on E = −Σ J e·e over pairs of unit vectors, so a positive J favours parallel spins.", "The response is on a k-mesh of 108 points, with 212 empty bands and a smearing of 0.05 eV.", "The response leaves out the U with which the crystal was relaxed.", "The Curie–Weiss temperature is much rougher than an ordering temperature, and can have the wrong sign where couplings compete.", "For Cr, Mn, Fe and Ni, r²SCAN's couplings are about 1.1 to 1.7 times too strong (judging by Alaei et al., arXiv:2504.15764). Classical spins order too low, which partly hides that in the temperature.", "The remaining notes are on the crystal's structure and ground state.", "Nearly all the compounds of Am from which the hull is built are copies of like elements' compounds, so a missing competing phase is likelier than usual.", "A partly filled 5f shell has several states in r²SCAN, and a calculation can end in one that is up to 0.1 eV per atom above the lowest, with another gap and another ranking of the magnetic orders. In our tests against measurement, r²SCAN bound trivalent americium too weakly, by about 0.8 eV for each Am atom, and tetravalent by 0.4. So it can make americium divalent where it really isn't.", "The ground state's moments on americium are the spins alone, without the orbital moments that spin–orbit coupling brings. In trivalent americium, the usual kind, the orbital moment cancels the spin, so americium may really have no moment.", "r²SCAN puts the filled 5f levels of americium too high and the empty ones too low, so the real gap may be much wider than r²SCAN's, as it was by 1.5 to 2 eV in our tests of three dioxides.", "With spin–orbit coupling a gap in r²SCAN+U is usually too narrow, so it needn't be nearer the real one than the gap without.", "r²SCAN+U can choose the wrong magnetic order, or give one to a crystal that really has none."], "caution": "Some of these results are doubtful; see the notes after them.", "structure": {"cell": {"a": 7.773, "b": 5.455, "c": 5.485}, "sites": [["La", "2a", 0, 0.2449, 0], ["Cr", "4c", 0.253, 0.2497, 0.4668], ["Am", "2b", 0.5, 0.2527, 0.9319], ["O", "2a", 0, 0.3131, 0.4565], ["O", "2b", 0.5, 0.1768, 0.4836], ["O", "4c", 0.2196, 0.0447, 0.7612], ["O", "4c", 0.2887, 0.455, 0.1717]], "relaxed_in": "r²SCAN+U (U = 1 eV on Cr)", "starting_structure": "a guess, made by putting other elements into another crystal's structure, with its cell estimated from like compounds, by learned potentials and a fit to DFT's volumes"}, "values": {"curie_temperature_K": null}, "ground_state": {"method": "r²SCAN+U", "program": "dft", "energy_above_hull_meV_per_atom": 5, "magnetic_order": "ferrimagnetic"}, "notes_on_the_results": {"notes": ["Because of the f moments of Am, none of the figures below is given as a value.", "In this calculation it is an insulator. Its spins are Cr 2.90 and Am 5.98 μB, with what they induce around them. Spin–orbit coupling is left out, and the functional describes the f moments of Am badly, so what follows may be far from the truth.", "The chief couplings in meV, each with the first atom's number of such neighbours and how their spins lie: Cr–Am −8.7 (1 at 3.19 Å, half opposed), −2.5 (0.5 at 3.33 Å, opposed), −1.6 (0.5 at 3.33 Å, parallel), −4.8 (1 at 3.35 Å, half opposed), +1.3 (0.5 at 3.51 Å, parallel), +0.8 (0.5 at 3.51 Å, opposed); Cr–Cr −11.0 (1 at 3.84 Å, opposed), −11.2 (4 at 3.87 Å, opposed), −14.2 (1 at 3.93 Å, opposed); Am–Am +0.8 (2 at 3.85 Å, parallel). They are chosen by strength, number and nearness, and the strongest left out is Am–Am +1.0 (2 at 5.46 Å, parallel).", "All of one atom's couplings add up to: Cr +70.5, Am +10.3 meV. In such a sum each counts as positive where it favours this order. The model fades them out between 7 and 14 Å, and each sum is of the faded ones, though the chief couplings are given whole. Pairs that the crystal's symmetry relates have different couplings in this order, which no Heisenberg model on a rigid lattice would give. The couplings are therefore averaged for all but the magnons, and then add up to: Cr +68.8, Am +6.77 meV. In the model, parallel spins lie 56 meV per spin above this order, with the structure held.", "Cooled in UppASD, the model ends in a spiral or canted state, 0.59 meV per spin below this order. That gain is 2.4% of the cooled state's energy. In that state the Cr–Am pairs at 3.19 Å that are parallel in this order have a mean cosine of −0.12, and the Cr–Am pairs at 3.19 Å that are opposed in this order have a mean cosine of −0.13.", "In a classical Monte Carlo (UppASD) the cooled state orders at 182 K, against 266 K in mean field. That state isn't the collinear order that was calculated. Couplings from small turns may not hold so far from the calculated order, so they suggest only that turning some spins would lower it. The Curie–Weiss temperature is −141 K for these classical spins. In a ferrimagnet the Curie–Weiss temperature describes only the susceptibility far above the transition, and says little about the transition itself.", "With the same couplings, quantum spins that all had one S would have mean-field and Curie–Weiss temperatures (S + 1)/S times as large as these classical ones. But the model's moments differ in size, and if the real spins do too, no such factor holds."]}, "run_times": {"this_property": ["r²SCAN single point (20 atoms, 72 k-points, spin-polarised, light settings): 49 s on 16 vCPUs (Intel Xeon).", "r²SCAN single point with exchange couplings (20 atoms, 108 k-points, spin-polarised): 22 min on 16 vCPUs (Intel Xeon).", "UppASD, classical Heisenberg Monte Carlo temperature scan with the model's ground state and spin waves (6 spins and 910 couplings per cell, supercells of some thousands of spins): 35 s on 16 vCPUs (AMD EPYC).", "Together these used 6.2 vCPU-hours."]}}